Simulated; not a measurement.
{"formula": "Cu3PSe4", "space_group": "I-42m", "property": "point defect", "of": {"defect": "Li on Cu's site", "site": ["Cu", "2a", 0, 0, 0]}, "method": {"name": "HSE06 supercell at one k-point, with the atoms held where r²SCAN left them after a search in PBEsol, and corrected for its size", "program": "VASP 6.6.1, with our DFT code for the band gap and the permittivities, and pydefect 0.10.1 for the correction"}, "notes": ["VASP then ran HSE06 on one of the defect's structures and on the perfect cell, with the atoms held. Those are the states that were stable in r²SCAN or might become so, and the hybrid hasn't tested any other charge. The valence-band top is the perfect cell's highest level, moved by r²SCAN's step from its k-point to the true top, and the gap of 1.0 eV is HSE06's by our DFT code.", "An electron that might trap itself beside it wasn't sought. Only the nearest neighbours are listed, so longer bonds may be left out.", "The remaining notes are on the crystal's structure and ground state.", "r²SCAN puts Cu's and Ag's filled d levels too high, so such a compound's gap is typically 0.6 to 1.1 eV too narrow, and can close."], "caution": "Some of these results are doubtful; see the notes after them.", "values": {"host_band_gap_eV": 0.95, "stable_charges": [0], "transition_levels": []}, "structure": {"cell": {"a": 5.497, "c": 10.826}, "sites": [["Cu", "2a", 0, 0, 0], ["Cu", "4d", 0, 0.5, 0.25], ["P", "2b", 0, 0, 0.5], ["Se", "8i", 0.239, 0.239, 0.3767]], "relaxed_in": "r²SCAN", "starting_structure": "a calculated one from the Open Quantum Materials Database"}, "ground_state": {"method": "r²SCAN", "program": "our DFT code", "energy_above_hull_meV_per_atom": 0, "magnetic_order": "none"}, "notes_on_the_results": {"notes": ["Charges from +2 to −2 were calculated, in a supercell of 48 atoms whose images lie 10.2 Å apart. There, at one mean-value k-point, away from Γ, VASP relaxed 14 defect structures with PBEsol, and then, with r²SCAN, the best at each charge that the defect held. A relaxation stops, often at its first step in the second functional, once it is predicted to gain under 4 meV more in the first or 8 meV in the second, and that gain is counted. One that runs out of steps may have up to 50 meV left. The size correction (after Kumagai and Oba) uses a static permittivity of 14.1 to 14.2 by axis, from our DFT code's perturbation theory with r²SCAN. That functional gives this crystal a direct gap of only 0.28 eV, so the permittivity is a rough one, from a coarse k-mesh that avoids the points of high symmetry. Of two sites it is on the one that is lowest at a charge of 0, by 0.21 eV in PBEsol. Its other charges were started only there, and on another site its levels may differ.", "The defect is neutral at every Fermi level, with no level found in the gap. No positive state was found to be stable in the gap. No negative state was found to be stable in the gap.", "Counting from the valence-band top, the study from r²SCAN's energies, in the same gap, has no level in the gap.", "At a charge of 0, it has 4 Se at 2.53 Å, where Cu had 4 Se at 2.43 Å.", "Another form of this crystal is 4 meV per atom lower, so this one may be unstable to a distortion that this supercell can't hold."], "on_the_method": {"known_error": "This sort of defect wasn't checked systematically, but donors' levels deeper than 0.1 eV were 0.3 eV from measured ones on average, and anion vacancies' 0.5 eV."}}, "run_times": {"this_property": ["Our DFT code, r²SCAN single point (8 atoms, 75 k-points): 7 s on 4 vCPUs (AMD EPYC).", "Our DFT code, HSE06 single point with band energies (8 atoms, 5×5×5 k-mesh, bands at 3 k-points): 78 s on 16 vCPUs (AMD EPYC).", "Our DFT code, HSE06 single point (8 atoms, 5×5×5 k-mesh): 36 s on 16 vCPUs (AMD EPYC).", "Our DFT code, r²SCAN single point with band energies (8 atoms, 147 k-points, bands at 4 k-points): 11 s on 4 vCPUs (AMD EPYC).", "Our DFT code, r²SCAN DFPT permittivity and Born charges with their ground state (8 atoms, 75 k-points): 13 min on 4 vCPUs (AMD EPYC).", "Our DFT code, r²SCAN DFPT Γ-point phonons with their ground state (8 atoms, 75 k-points): 15 min on 16 vCPUs (AMD EPYC).", "pydefect, finite-size charge corrections, 11 runs: 2 to 3 s each on 4 vCPUs, summing to 24 s.", "Its runs, timed or not, include those on the perfect crystal, and the semilocal search for the defect's structures."]}}